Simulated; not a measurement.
{"step": "CH2NH* → CHNH* + H*", "face": "Co(0001)", "about": "Part of a network of reactions for the thermal atomic layer deposition of Co on itself. The slab was cut from the crystal at rev-vdW-DF2's lattice (a = 2.478, c = 4.003 Å), and is 6.0 Å thick, with its lowest 50% of atoms held. It's a magnet in rev-vdW-DF2, with up to 1.7 μB on an atom, and the learned potentials that proposed its structures take no spin. In rev-vdW-DF2's tests of this slab with Cl, CO and an adatom, a finer k-mesh than the energies' moved an energy of adsorption by up to 0.02 eV (1.2%), a wider cell (where the site was the same) by 0.01 eV (0.7%), and more held layers by 0.02 eV (0.9%), where the percentages are of those energies' mean size. r²SCAN+rVV10 makes the clean slab a stronger magnet than rev-vdW-DF2 does (1.80 μB an atom against 1.67), and can stand apart on it: counted from CH₄ and H₂, it puts a C atom 0.67 eV higher, against at most 0.13 on the pure metals without spin.", "method": "Plane-wave PAW DFT in our DFT code. rev-vdW-DF2 made the structures and vibrations, from starts that learned potentials proposed, and r²SCAN+rVV10, optB88-vdW and RPBE are single points on those structures. optB88-vdW is close kin to rev-vdW-DF2, so their agreement shows little, and RPBE has no dispersion, so it binds large fragments too weakly. A star marks what is adsorbed. Each fragment is alone in its cell on a clean face, where a film that grows is crowded and rough. Energies are electronic, with no zero-point energy unless they say so. The slab is Co64, with its lowest 32 atoms held, in a cell of 0.85 nm² by 22.5 Å, with a dipole correction. Its k-mesh is 2×2 shifted for structures and 3×3 shifted for energies, which are extrapolated from a Gaussian smearing of 0.2 eV. Each energy had a search for lower electronic states. rev-vdW-DF2's also tested for a magnet, and the other methods have spin only where it found one. Wavenumbers are with the slab held still, so by the reduced mass the stretch of a bond to one of its atoms is too low, by up to about half where that atom is much the lighter. Reactants and products are each at their lowest found, and apart, from runs that aren't among those timed here. Free molecules and solids were relaxed in rev-vdW-DF2 too, in cells and meshes of their own, and each method has one cutoff for them and the slab. Atoms count as bonded within 1.22 times the sum of their covalent radii plus 0.1 Å, and hollows of different stacking aren't told apart.", "search": "The learned potential PET-MAD began 18 scans and 40 guesses with the bonds half made, and refined the lowest, which it also tried at 24 other places. Another learned potential climbed from 32 copies of the lowest tops. DFT tried 1 of the lowest paths, and a lower one may exist. Moves between sites and conformers are taken to be faster than the step. One calculator jumped between all these structures, which is the likely cause of any warning on its trajectory's energy.", "known_errors": ["Against 15 barriers of small molecules on Ru, Rh, Ir and NiAl, derived from measurements (three are those of functionals that match molecular beams, one of them RPBE), the mean absolute error was 0.41 eV (46% of the mean size) in rev-vdW-DF2, 0.50 (55%) in r²SCAN+rVV10, 0.35 (39%) in optB88-vdW and 0.16 (18%) in RPBE. On average rev-vdW-DF2 put the 7 from the gas 0.56 eV (77%) too low, the 5 splittings on the surface 0.29 eV (31%) too low and the 3 recombinations 0.28 eV (22%) too high. In rev-vdW-DF2, 29 differences between them of over 0.2 eV (0.87 on average) were 58% off, and 86% had the right sign. So rev-vdW-DF2 missed our pass mark (0.2 eV and 25%, with differences under 50% off and 85% right in sign). RPBE met it. Trends between faces are barely tested. No measured case had a halogen, a precursor or a large ligand, or was on Mo or a silicide.", "A random 162 steps were searched again on PET-MAD alone, about three times as hard and from another seed. In rev-vdW-DF2 its top was over 0.1 eV lower (about 14% of a typical barrier) in 24, and that much higher in 11. Only 10 of the lower ones were converged saddles that lead to the products, and those were at most 0.5 eV lower.", "As a test of the program alone, VASP made r²SCAN+rVV10 single points on the same structures for 1099 steps of smaller fragments without spin. Its barriers differed from our DFT code's by a mean 0.004 eV (0.6% of their mean size), and by at most 0.03."], "outcome": "The top is a saddle that was converged on DFT's forces, with a negative curvature along its mode. DFT relaxations from its two sides gave the structures before and after it. Those could stop at 0.05 eV/Å, so either may be a shelf and no true minimum.", "top_above_the_reactants_eV": {"rev-vdW-DF2": 0.23, "r²SCAN+rVV10": 0.31, "optB88-vdW": 0.26, "RPBE": 0.29, "range": "0.08 eV, 29% of their mean size (0.08 eV without RPBE)"}, "top_above_the_free_molecule_eV": {"rev-vdW-DF2": -1.3, "r²SCAN+rVV10": -1.39, "optB88-vdW": -1.15, "RPBE": -0.27, "range": "1.12 eV, 109% of their mean size (0.24 eV without RPBE)", "signs": "agree"}, "reaction_energy_eV": {"rev-vdW-DF2": -0.31, "r²SCAN+rVV10": -0.37, "optB88-vdW": -0.26, "RPBE": -0.19, "range": "0.18 eV, 64% of their mean size (0.11 eV without RPBE)", "signs": "agree"}, "rates": {"about": "By transition-state theory, at kT/h over the highest in free energy of the top and the two sides, with no tunnelling, diffusion or count of equivalent paths. Where two fragments meet, a constant is per site, and is to be multiplied by both coverages. The adsorbate's atoms vibrate harmonically on a rigid slab, with imaginary modes and those under 50 cm⁻¹ raised to that, which understates the entropy of what is loosely bound.", "°C": [200, 300, 400], "forward": {"rev-vdW-DF2_zero_point_change_to_the_top_eV": -0.11, "rev-vdW-DF2_prefactor_over_the_top_at_300_°C_per_s": "7.6e+12", "log10_rate_constant_per_s": {"rev-vdW-DF2": [11.6, 11.9, 12.1], "r²SCAN+rVV10": [10.7, 11.1, 11.5], "optB88-vdW": [11.2, 11.6, 11.8], "RPBE": [10.9, 11.3, 11.6], "range": [0.9, 0.8, 0.6], "range_without_RPBE": [0.9, 0.8, 0.6]}}, "backward": {"rev-vdW-DF2_zero_point_change_to_the_top_eV": 0.0, "rev-vdW-DF2_prefactor_over_the_top_at_300_°C_per_s": "7.5e+12", "log10_rate_constant_per_s": {"rev-vdW-DF2": [7.0, 8.1, 8.8], "r²SCAN+rVV10": [5.6, 6.9, 7.8], "optB88-vdW": [7.2, 8.3, 9.0], "RPBE": [7.7, 8.6, 9.3], "range": [2.1, 1.7, 1.5], "range_without_RPBE": [1.6, 1.4, 1.2]}}, "from_the_gas": {"about": "Of an ideal gas that is trapped at every collision, and then either leaves or takes this step, on 15 sites a nm².", "collisions_per_site_and_s_at_10_Pa": [15000.0, 14000.0, 13000.0], "log10_chance_per_collision": {"rev-vdW-DF2": [0.0, 0.0, 0.0], "r²SCAN+rVV10": [0.0, 0.0, 0.0], "optB88-vdW": [0.0, 0.0, 0.0], "RPBE": [-1.1, -1.6, -2.0], "range": [1.1, 1.6, 2.0], "range_without_RPBE": [0.0, 0.0, 0.0]}}}, "in_rev-vdW-DF2": {"apart": {"CH2NH*": "C to 2 Co; H to 1 Co; N to 2 Co", "CHNH*": "C to 3 Co; N to 3 Co", "H*": "H to 3 Co"}, "along_the_path": {"before": {"eV_against_the_top_on_the_structures_mesh": -0.2, "parting_C1–H3_Å": 1.15, "bonded": "C to 2 Co; H to 1 Co; N to 2 Co"}, "top": {"eV_against_the_top_on_the_structures_mesh": 0.0, "parting_C1–H3_Å": 1.54, "bonded": "C to 2 Co; H to 1 Co; N to 2 Co"}, "after": {"eV_against_the_top_on_the_structures_mesh": -0.48, "parting_C1–H3_Å": 2.57, "bonded": "C to 2 Co; H to 3 Co; N to 2 Co"}}, "at_the_top": {"bonds_to_the_slab_Å": {"C1–Co(s)": [1.9, 2.07], "H3–Co(s)": [1.54], "N4–Co(s)": [1.95, 2.02]}, "own_bonds_Å": {"C1–H2": 1.1, "C1–N4": 1.37, "N4–H5": 1.02}, "bader_charge_e": -0.57, "bader_charges_e": {"C1": 0.17, "H2": 0.06, "H3": -0.06, "N4": -1.11, "H5": 0.38}, "work_function_eV": {"clean": 5.21, "with_it": 4.43}, "d_band_centre_of_the_bonded_atoms_when_clean_eV": -1.39, "moment_of_the_cell_μB": {"clean": 106.89, "with_it": 105.29}, "largest_move_of_a_slab_atom_Å": 0.1, "wavenumbers_cm-1": "806i 214 236 292 416 543 599 686 887 1090 1184 1262 1796 2988 3357", "structure_Å": "C1 0.00 0.00 1.59; H2 -0.06 -0.67 2.46; H3 1.52 0.26 1.50; N4 -0.72 1.16 1.62; H5 -1.31 1.35 2.43; Co(s) -1.44 0.04 0.10; Co(s) 1.10 -0.01 0.05; Co(s) -0.22 2.25 0.07"}}, "notes": ["No barrier was sought between the gas and its adsorbed state."], "run_times": ["a search for a fragment's poses with the learned potential PET-MAD (69 atoms): 97 s on 16 vCPUs (AMD EPYC).", "a search for a step's saddles with the learned potential PET-MAD (69 atoms): 1,044 s on 16 vCPUs (Intel Xeon).", "rev-vdW-DF2 search for a saddle and its ends in our DFT code, with the learned potential PET-MAD choosing the steps (69 atoms): 448 s on 16 vCPUs (AMD EPYC).", "rev-vdW-DF2 relaxation of a slab in our DFT code (64 atoms): 82 s on 16 vCPUs (Intel Xeon).", "rev-vdW-DF2 single point on a slab in our DFT code, with a search for lower electronic states, 3 runs (64 to 69 atoms): 138 to 460 s each on 16 vCPUs (Intel Xeon).", "r²SCAN+rVV10 single point on a slab in our DFT code, with a search for lower electronic states, 2 runs (64 to 69 atoms): 241 to 315 s each on 16 vCPUs (AMD EPYC).", "optB88-vdW single point on a slab in our DFT code, with a search for lower electronic states, 2 runs (64 to 69 atoms): 277 to 716 s each on 16 vCPUs (Intel Xeon).", "RPBE single point on a slab in our DFT code, with a search for lower electronic states, 2 runs (64 to 69 atoms): 124 to 273 s each on 16 vCPUs (AMD EPYC, Intel Xeon).", "searches for saddles and their ends with a learned potential, and not DFT (69 atoms): 7 s on one shared H100.", "rev-vdW-DF2 force constants of an adsorbate by finite differences in our DFT code (69 atoms): 525 s on 16 vCPUs (AMD EPYC)."]}